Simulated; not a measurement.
{"formula": "Ga10Si2O19", "space_group": "Cmc2_1", "property": "relaxed structure and formation energy", "method": {"name": "r²SCAN", "program": "dft", "known_error": "On oxides and halides in our tests, it missed measured formation enthalpies by 0.07 eV per atom and volumes by 1% on average. Its competing phases and elements may have used any of our builds. Put on one zero, their energies agreed within 0.13 meV per atom in nine of ten, but about one magnetic run in fifty ended in another state."}, "notes": ["The hull is built from a list of measured and predicted phases of these elements, in the same method. Most of those were relaxed by a learned potential and then loosely by DFT, which in a few left the potential's cell as it was.", "A label such as Ga1 counts that element's sites, in the structure's order.", "The formation energy is relative to α-Ga, diamond Si and O₂ molecules.", "Our list of phases has no other structure of this formula, so none was compared.", "The relaxed crystal is itself among the listed phases, one from the Materials Project.", "The gap in r²SCAN is typically 20 to 30% too narrow, by our tests."], "values": {"formation_energy_eV_per_atom": -2.184, "energy_above_hull_meV_per_atom": 84, "cohesive_energy_eV_per_atom": 5.14, "band_gap_eV": 2.94, "gap_is_direct": false, "least_direct_gap_eV": 2.99, "density_g_per_cm3": 4.8, "volume_Å3_per_atom": 11.8, "magnetic_order": "none", "dimensions_of_bonding": 3, "is_polar": true, "nearest_neighbours_Å": {"Si–O": 1.61, "Ga–O": 1.79}, "neighbours": {"Ga1, Ga2, Ga5 and Ga6": "4 O at 1.79 to 1.95 Å [GaO₄, with angles of 96 to 136°]", "Ga3": "5 O at 1.90 to 2.07 Å [distorted GaO₅ trigonal bipyramid]", "Ga4": "5 O (4 at 1.79 to 2.02 and 1 at 2.35 Å) [1 more O at 2.70 Å]", "Ga7 and Ga8": "6 O at 1.91 to 2.16 Å [GaO₆ octahedron, uneven bonds, angles 77 to 106°]", "Si1": "4 O (1 at 1.61, 2 at 1.66 and 1 at 1.68 Å) [SiO₄ tetrahedron]", "Si2": "5 O (2 at 1.68, 2 at 1.71 and 1 at 2.02 Å) [SiO₅ trigonal bipyramid]", "O1, O4 and O11": "3 Ga at 1.79 to 1.94 Å", "O2, O6, O7, O12 and O13": "1 Si at 1.66 to 1.71 Å and 2 Ga at 1.90 to 2.02 Å", "O3": "1 Si at 1.61 Å and 2 Ga at 2.16 Å", "O5": "3 Ga (1 at 1.90 and 2 at 1.96 Å) and 1 Si at 2.02 Å", "O8": "4 Ga (1 at 1.92, 2 at 2.06 and 1 at 2.07 Å)", "O9": "3 Ga (1 at 1.79 and 2 at 1.97 Å)", "O10": "3 Ga (1 at 1.82, 1 at 1.85 and 1 at 2.35 Å, the nearest two 127° apart)", "O14 and O15": "3 Ga at 1.79 to 1.95 Å"}, "shortest_distances_of_other_pairs_Å": {"Ga–Si": 2.91, "Ga–Ga": 2.96}, "lowest_mixture_of_other_formulas": [{"formula": "Ga2O3", "space_group": "C2/m", "share_of_atoms": 0.806, "formation_energy_eV_per_atom": -2.087, "structure_is_from": "the Materials Project"}, {"formula": "SiO2", "space_group": "P3_221", "share_of_atoms": 0.194, "formation_energy_eV_per_atom": -3.021, "structure_is_from": "the Materials Project"}], "energy_above_that_mixture_meV_per_atom": 84}, "structure": {"cell": {"a": 6.118, "b": 30.691, "c": 7.795}, "sites": [["Ga", "4a", 0, 0.0251, 0], ["Ga", "4a", 0, 0.1015, 0.3382], ["Ga", "4a", 0, 0.2832, 1.0123], ["Ga", "4a", 0, 0.3597, 0.3917], ["Ga", "4a", 0, 0.3958, 0.8409], ["Ga", "4a", 0, 0.4666, 0.5241], ["Ga", "8b", 0.2421, 0.4412, 0.1708], ["Ga", "8b", 0.2444, 0.1916, 0.1933], ["Si", "4a", 0, 0.1216, 0.956], ["Si", "4a", 0, 0.259, 0.3736], ["O", "4a", 0, 0.0253, 0.6146], ["O", "4a", 0, 0.0826, 0.1065], ["O", "4a", 0, 0.1004, 0.7677], ["O", "4a", 0, 0.1592, 0.289], ["O", "4a", 0, 0.2307, 0.1403], ["O", "4a", 0, 0.2842, 0.5687], ["O", "4a", 0, 0.3047, 0.2489], ["O", "4a", 0, 0.3333, 0.8348], ["O", "4a", 0, 0.4016, 0.2323], ["O", "4a", 0, 0.4109, 0.6154], ["O", "4a", 0, 0.4785, 0.1095], ["O", "8b", 0.2193, 0.1525, 0.9863], ["O", "8b", 0.238, 0.2321, 0.3922], ["O", "8b", 0.2449, 0.4683, 0.3911], ["O", "8b", 0.2492, 0.0864, 0.4452]], "relaxed_in": "r²SCAN", "before_relaxation": {"source": "a calculated one from the Materials Project", "space_group": "Cmc2_1", "cell": {"a": 6.183, "b": 31.165, "c": 7.937}, "sites": [["Ga", "4a", 0, 0.0233, 0], ["Ga", "4a", 0, 0.1031, 0.3446], ["Ga", "4a", 0, 0.2831, 0.9988], ["Ga", "4a", 0, 0.3558, 0.3813], ["Ga", "4a", 0, 0.3966, 0.8459], ["Ga", "4a", 0, 0.4698, 0.5248], ["Ga", "8b", 0.2437, 0.4395, 0.1771], ["Ga", "8b", 0.2456, 0.1915, 0.1845], ["Si", "4a", 0, 0.1199, 0.9661], ["Si", "4a", 0, 0.2588, 0.3586], ["O", "4a", 0, 0.0284, 0.6052], ["O", "4a", 0, 0.0811, 0.1152], ["O", "4a", 0, 0.0986, 0.7809], ["O", "4a", 0, 0.1599, 0.2777], ["O", "4a", 0, 0.2316, 0.1333], ["O", "4a", 0, 0.2855, 0.5502], ["O", "4a", 0, 0.3047, 0.2358], ["O", "4a", 0, 0.3323, 0.8229], ["O", "4a", 0, 0.4023, 0.2506], ["O", "4a", 0, 0.4171, 0.6327], ["O", "4a", 0, 0.474, 0.0985], ["O", "8b", 0.2212, 0.1511, 0.9873], ["O", "8b", 0.2391, 0.2327, 0.3801], ["O", "8b", 0.245, 0.4717, 0.3886], ["O", "8b", 0.2473, 0.0946, 0.4638]]}}, "notes_on_the_results": {"notes": ["DFT reaches this structure both by itself and after a learned potential has taken the relaxation's first steps. No distortion of lower symmetry was looked for, except any that an order of spins or orbitals brings, so the crystal may be unstable against one.", "Through its 4 to 6 O, each Ga shares edges with 0 to 3 Ga and 0 to 1 Si, and corners with 4 to 9 Ga (Ga–O–Ga 109 to 143°) and 0 to 3 Si. Through its 4 O, Si1 shares corners with 8 Ga. Through its 5 O, Si2 shares edges with 3 Ga, and corners with 5 Ga.", "No moments survive from a start with parallel spins.", "The band gap is indirect, from the zone-boundary point k = (0.5, 0.5, 0) to Γ. The least direct gap lies at Γ. Here k is in the reciprocal axes of the conventional cell."]}, "run_times": {"relaxation_and_ground_state": ["The learned potential PET-MAD, first guess at the structure, which DFT may not use (62 atoms): 33 s on 4 vCPUs (AMD EPYC).", "r²SCAN single point, 3 runs (62 atoms): from 1.8 min (20 k-points, spin-polarised) to 4.8 min (60 k-points) on 4 vCPUs (Intel Xeon), summing to 8.9 min.", "r²SCAN relaxation, 2 runs (62 atoms, 8 steps): 1.7 min (20 k-points) and 2.2 min (15 k-points) on 4 vCPUs.", "r²SCAN single point with band energies, 2 runs (62 atoms, 20 k-points): 73 s (bands at 17 k-points) and 3.0 min (bands at 33 k-points) on 4 vCPUs.", "Together these used 70 vCPU-minutes."]}}